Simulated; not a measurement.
{"material": "amorphous Ti₀.₉B₀.₁O₁.₁₉N₀.₅₁ on GaN", "family": "amorphous insulators on GaN and silicon carbide", "design": {"channel": "GaN", "host": "Ti", "guest": "B", "share": 0.1, "nitrogen": 0.3}, "what": "one periodic stack of amorphous Ti₀.₉B₀.₁O₁.₁₉N₀.₅₁ and GaN(0001), with two interfaces", "formula": "Ga120Ti39B4H18N144O57", "method": "Quenched from the melt with the learned potential PET-MAD, and partly relaxed in r²SCAN with the channel's inner planes held. The barriers use this stack's line-up, HSE06 edges for the channel, and dielectric-dependent PBE0 edges for the vibrating glass. The channel is two mirrored halves, whose backs are capped with hydrogen and face each other across a gap.", "check_against_measurements": {"summary": "Barriers for holes were compared with 18 photoemission values from three groups, mostly of simple oxides on GaN. A change of insulator within one group's values was 0.63 eV off, against 1.03 eV for predicting no change, but among the metal oxides alone it was hardly better than predicting no change. Barriers for electrons failed the same check (1.6 eV off, no better than no change), and oxynitrides, the interface's own dipole and the other properties are unchecked.", "properties": {"barrier for holes": {"bar": "missed, with an error in a change of 0.63 eV, where 0.5 was allowed and predicting no change gives 1.03", "least_change_taken_as_resolved": "0.65 eV"}}, "failed": {"barrier for electrons": "an error in a change of 1.63 eV, against a bar of 0.50 and 1.60 for predicting no change"}}, "known_limit": "Against 12 measured cases on GaN and SiC, ten of this method's conduction edges were within about 0.8 eV, as often high as low. MgO's was about 3 eV too low, and that of an oxide of Al and Ti 1.5 eV too high. So a change in the barrier for electrons between insulators was no better than predicting none.", "caveats": ["By our own rule, a cell is partly crystallised if its cations' strongest Bragg peak is over half a perfect crystal's. Glassy ones have 0.15 to 0.4 of it, and some lie between.", "The hybrid's gaps of these glasses can miss those of real films by about 2 eV either way. Silica's is 9.9 eV against a measured 8.9 (Afanas'ev and Stesmans, 2000), and MgO's barriers on GaN are 2.3 eV for holes and 0.1 for electrons, against a measured 1.2 and 2.8 (Supardan and colleagues, 2019)."], "against_photoemission": "This very pair wasn't compared. In the check's TiO₂ on GaN, the insulator's conduction edge over the channel's valence edge is 0.53 eV above one group's measured value, and the barrier for holes is 0.34 eV above one group's measured value. Nitrogen moves the valence edge, and this design may miss by another amount.", "quench_ps": 14.1, "partly_crystallised": false, "strongest_bragg_peak_of_the_cations": 0.341, "barriers_ev": {"electrons": 0.246, "holes": -0.106}, "r2scan_gap_at_one_k_point_ev": 2.008, "largest_force_left_ev_angstrom": 0.801, "structure_from_learned_potential": {"lattice_angstrom": [[9.567, 5.524, 0.0], [-9.567, 5.524, 0.0], [0.0, 0.0, 44.827]], "sites_fractional": [["Ga", 0.0017, 0.4997, 0.6243], ["Ga", 0.1692, 0.8349, 0.6257], ["Ga", 0.0001, 0.0013, 0.6238], ["Ga", 0.167, 0.3324, 0.6268], ["Ga", 0.3376, 0.669, 0.6272], ["Ga", 0.3368, 0.1686, 0.6222], ["Ga", 0.4982, 0.502, 0.6267], ["Ga", 0.6707, 0.8359, 0.6273], ["Ga", 0.5058, 0.0031, 0.6271], ["Ga", 0.668, 0.3342, 0.6245], ["Ga", 0.831, 0.6664, 0.6267], ["Ga", 0.8357, 0.1686, 0.6255], ["N", 0.1708, 0.6682, 0.6122], ["N", 0.3381, 0.0, 0.6116], ["N", 0.1675, 0.1671, 0.6104], ["N", 0.3324, 0.501, 0.6123], ["N", 0.5037, 0.8354, 0.6125], ["N", 0.5026, 0.3393, 0.6108], ["N", 0.6645, 0.6676, 0.6122], ["N", 0.8326, 0.0003, 0.6111], ["N", 0.6693, 0.1677, 0.611], ["N", 0.8351, 0.5028, 0.6117], ["N", 0.9997, 0.8321, 0.6123], ["N", 0.002, 0.3323, 0.6113], ["Ga", 0.168, 0.667, 0.5682], ["Ga", 0.3345, 0.9995, 0.5679], ["Ga", 0.1665, 0.1673, 0.5674], ["Ga", 0.3333, 0.5002, 0.5685], ["Ga", 0.5007, 0.8337, 0.5686], ["Ga", 0.5008, 0.3351, 0.5675], ["Ga", 0.6661, 0.6669, 0.5684], ["Ga", 0.8324, 0.9997, 0.5678], ["Ga", 0.6668, 0.1661, 0.5679], ["Ga", 0.8335, 0.5006, 0.568], ["Ga", 0.9998, 0.8327, 0.5682], ["Ga", 0.0004, 0.3326, 0.5679], ["N", 0.0, 0.5, 0.5537], ["N", 0.1667, 0.8333, 0.5537], ["N", 0.0, 0.0, 0.5537], ["N", 0.1667, 0.3333, 0.5537], ["N", 0.3333, 0.6667, 0.5537], ["N", 0.3333, 0.1667, 0.5537], ["N", 0.5, 0.5, 0.5537], ["N", 0.6667, 0.8333, 0.5537], ["N", 0.5, 0.0, 0.5537], ["N", 0.6667, 0.3333, 0.5537], ["N", 0.8333, 0.6667, 0.5537], ["N", 0.8333, 0.1667, 0.5537], ["Ga", 0.0, 0.5, 0.51], ["Ga", 0.1667, 0.8333, 0.51], ["Ga", 0.0, 0.0, 0.51], ["Ga", 0.1667, 0.3333, 0.51], ["Ga", 0.3333, 0.6667, 0.51], ["Ga", 0.3333, 0.1667, 0.51], ["Ga", 0.5, 0.5, 0.51], ["Ga", 0.6667, 0.8333, 0.51], ["Ga", 0.5, 0.0, 0.51], ["Ga", 0.6667, 0.3333, 0.51], ["Ga", 0.8333, 0.6667, 0.51], ["Ga", 0.8333, 0.1667, 0.51], ["N", 0.1667, 0.6667, 0.4958], ["N", 0.3333, 1.0, 0.4958], ["N", 0.1667, 0.1667, 0.4958], ["N", 0.3333, 0.5, 0.4958], ["N", 0.5, 0.8333, 0.4958], ["N", 0.5, 0.3333, 0.4958], ["N", 0.6667, 0.6667, 0.4958], ["N", 0.8333, 1.0, 0.4958], ["N", 0.6667, 0.1667, 0.4958], ["N", 0.8333, 0.5, 0.4958], ["N", 0.0, 0.8333, 0.4958], ["N", 1.0, 0.3333, 0.4958], ["Ga", 0.1667, 0.6667, 0.4521], ["Ga", 0.3333, 1.0, 0.4521], ["Ga", 0.1667, 0.1667, 0.4521], ["Ga", 0.3333, 0.5, 0.4521], ["Ga", 0.5, 0.8333, 0.4521], ["Ga", 0.5, 0.3333, 0.4521], ["Ga", 0.6667, 0.6667, 0.4521], ["Ga", 0.8333, 1.0, 0.4521], ["Ga", 0.6667, 0.1667, 0.4521], ["Ga", 0.8333, 0.5, 0.4521], ["Ga", 0.0, 0.8333, 0.4521], ["Ga", 1.0, 0.3333, 0.4521], ["N", 0.0, 0.5, 0.4378], ["N", 0.1667, 0.8333, 0.4378], ["N", 0.0, 0.0, 0.4378], ["N", 0.1667, 0.3333, 0.4378], ["N", 0.3333, 0.6667, 0.4378], ["N", 0.3333, 0.1667, 0.4378], ["N", 0.5, 0.5, 0.4378], ["N", 0.6667, 0.8333, 0.4378], ["N", 0.5, 0.0, 0.4378], ["N", 0.6667, 0.3333, 0.4378], ["N", 0.8333, 0.6667, 0.4378], ["N", 0.8333, 0.1667, 0.4378], ["Ga", 0.0, 0.5, 0.3942], ["Ga", 0.1667, 0.8333, 0.3942], ["Ga", 0.0, 0.0, 0.3942], ["Ga", 0.1667, 0.3333, 0.3942], ["Ga", 0.3333, 0.6667, 0.3942], ["Ga", 0.3333, 0.1667, 0.3942], ["Ga", 0.5, 0.5, 0.3942], ["Ga", 0.6667, 0.8333, 0.3942], ["Ga", 0.5, 0.0, 0.3942], ["Ga", 0.6667, 0.3333, 0.3942], ["Ga", 0.8333, 0.6667, 0.3942], ["Ga", 0.8333, 0.1667, 0.3942], ["N", 0.1667, 0.6667, 0.3799], ["N", 0.3333, 1.0, 0.3799], ["N", 0.1667, 0.1667, 0.3799], ["N", 0.3333, 0.5, 0.3799], ["N", 0.5, 0.8333, 0.3799], ["N", 0.5, 0.3333, 0.3799], ["N", 0.6667, 0.6667, 0.3799], ["N", 0.8333, 1.0, 0.3799], ["N", 0.6667, 0.1667, 0.3799], ["N", 0.8333, 0.5, 0.3799], ["N", 0.0, 0.8333, 0.3799], ["N", 1.0, 0.3333, 0.3799], ["H", 0.3333, 1.0, 0.3571], ["H", 0.1667, 0.1667, 0.3571], ["H", 0.3333, 0.5, 0.3571], ["H", 0.5, 0.8333, 0.3571], ["H", 0.6667, 0.6667, 0.3571], ["H", 0.6667, 0.1667, 0.3571], ["H", 0.8333, 0.5, 0.3571], ["H", 0.0, 0.8333, 0.3571], ["H", 1.0, 0.3333, 0.3571], ["Ga", 0.0009, 0.5046, 0.0036], ["Ga", 0.1686, 0.8385, 0.0005], ["Ga", 0.0043, 0.0068, 0.001], ["Ga", 0.1658, 0.3383, 0.9977], ["Ga", 0.3289, 0.6663, 0.9984], ["Ga", 0.3375, 0.1702, 0.9979], ["Ga", 0.4998, 0.5052, 0.9996], ["Ga", 0.6652, 0.8363, 0.9996], ["Ga", 0.5001, 0.0036, 0.0001], ["Ga", 0.6684, 0.3377, 0.9993], ["Ga", 0.838, 0.6711, 0.0023], ["Ga", 0.8305, 0.1682, 0.9987], ["N", 0.1686, 0.6729, 0.0151], ["N", 0.3353, 0.0042, 0.0144], ["N", 0.1717, 0.1738, 0.0132], ["N", 0.3307, 0.5005, 0.0141], ["N", 0.4972, 0.8343, 0.0137], ["N", 0.5011, 0.3379, 0.0132], ["N", 0.67, 0.6719, 0.0138], ["N", 0.8338, 0.0026, 0.0132], ["N", 0.6681, 0.1706, 0.014], ["N", 0.8318, 0.5021, 0.0156], ["N", 0.001, 0.84, 0.0153], ["N", 0.9969, 0.3326, 0.0142], ["Ga", 0.1681, 0.6682, 0.0583], ["Ga", 0.3338, 0.0009, 0.0578], ["Ga", 0.1685, 0.1686, 0.0573], ["Ga", 0.3325, 0.4998, 0.0574], ["Ga", 0.499, 0.8331, 0.0575], ["Ga", 0.4999, 0.3337, 0.0572], ["Ga", 0.6668, 0.6674, 0.0578], ["Ga", 0.8333, 0.0003, 0.0576], ["Ga", 0.6673, 0.1674, 0.0577], ["Ga", 0.8325, 0.4996, 0.0587], ["Ga", 0.0005, 0.8344, 0.0585], ["Ga", 0.9998, 0.3322, 0.0578], ["N", 0.0, 0.5, 0.0722], ["N", 0.1667, 0.8333, 0.0722], ["N", 0.0, 0.0, 0.0722], ["N", 0.1667, 0.3333, 0.0722], ["N", 0.3333, 0.6667, 0.0722], ["N", 0.3333, 0.1667, 0.0722], ["N", 0.5, 0.5, 0.0722], ["N", 0.6667, 0.8333, 0.0722], ["N", 0.5, 0.0, 0.0722], ["N", 0.6667, 0.3333, 0.0722], ["N", 0.8333, 0.6667, 0.0722], ["N", 0.8333, 0.1667, 0.0722], ["Ga", 0.0, 0.5, 0.1159], ["Ga", 0.1667, 0.8333, 0.1159], ["Ga", 0.0, 0.0, 0.1159], ["Ga", 0.1667, 0.3333, 0.1159], ["Ga", 0.3333, 0.6667, 0.1159], ["Ga", 0.3333, 0.1667, 0.1159], ["Ga", 0.5, 0.5, 0.1159], ["Ga", 0.6667, 0.8333, 0.1159], ["Ga", 0.5, 0.0, 0.1159], ["Ga", 0.6667, 0.3333, 0.1159], ["Ga", 0.8333, 0.6667, 0.1159], ["Ga", 0.8333, 0.1667, 0.1159], ["N", 0.1667, 0.6667, 0.1302], ["N", 0.3333, 1.0, 0.1302], ["N", 0.1667, 0.1667, 0.1302], ["N", 0.3333, 0.5, 0.1302], ["N", 0.5, 0.8333, 0.1302], ["N", 0.5, 0.3333, 0.1302], ["N", 0.6667, 0.6667, 0.1302], ["N", 0.8333, 1.0, 0.1302], ["N", 0.6667, 0.1667, 0.1302], ["N", 0.8333, 0.5, 0.1302], ["N", 0.0, 0.8333, 0.1302], ["N", 1.0, 0.3333, 0.1302], ["Ga", 0.1667, 0.6667, 0.1738], ["Ga", 0.3333, 1.0, 0.1738], ["Ga", 0.1667, 0.1667, 0.1738], ["Ga", 0.3333, 0.5, 0.1738], ["Ga", 0.5, 0.8333, 0.1738], ["Ga", 0.5, 0.3333, 0.1738], ["Ga", 0.6667, 0.6667, 0.1738], ["Ga", 0.8333, 1.0, 0.1738], ["Ga", 0.6667, 0.1667, 0.1738], ["Ga", 0.8333, 0.5, 0.1738], ["Ga", 0.0, 0.8333, 0.1738], ["Ga", 1.0, 0.3333, 0.1738], ["N", 0.0, 0.5, 0.1881], ["N", 0.1667, 0.8333, 0.1881], ["N", 0.0, 0.0, 0.1881], ["N", 0.1667, 0.3333, 0.1881], ["N", 0.3333, 0.6667, 0.1881], ["N", 0.3333, 0.1667, 0.1881], ["N", 0.5, 0.5, 0.1881], ["N", 0.6667, 0.8333, 0.1881], ["N", 0.5, 0.0, 0.1881], ["N", 0.6667, 0.3333, 0.1881], ["N", 0.8333, 0.6667, 0.1881], ["N", 0.8333, 0.1667, 0.1881], ["Ga", 0.0, 0.5, 0.2318], ["Ga", 0.1667, 0.8333, 0.2318], ["Ga", 0.0, 0.0, 0.2318], ["Ga", 0.1667, 0.3333, 0.2318], ["Ga", 0.3333, 0.6667, 0.2318], ["Ga", 0.3333, 0.1667, 0.2318], ["Ga", 0.5, 0.5, 0.2318], ["Ga", 0.6667, 0.8333, 0.2318], ["Ga", 0.5, 0.0, 0.2318], ["Ga", 0.6667, 0.3333, 0.2318], ["Ga", 0.8333, 0.6667, 0.2318], ["Ga", 0.8333, 0.1667, 0.2318], ["N", 0.1667, 0.6667, 0.246], ["N", 0.3333, 1.0, 0.246], ["N", 0.1667, 0.1667, 0.246], ["N", 0.3333, 0.5, 0.246], ["N", 0.5, 0.8333, 0.246], ["N", 0.5, 0.3333, 0.246], ["N", 0.6667, 0.6667, 0.246], ["N", 0.8333, 1.0, 0.246], ["N", 0.6667, 0.1667, 0.246], ["N", 0.8333, 0.5, 0.246], ["N", 0.0, 0.8333, 0.246], ["N", 1.0, 0.3333, 0.246], ["H", 0.3333, 1.0, 0.2688], ["H", 0.1667, 0.1667, 0.2688], ["H", 0.3333, 0.5, 0.2688], ["H", 0.5, 0.8333, 0.2688], ["H", 0.6667, 0.6667, 0.2688], ["H", 0.6667, 0.1667, 0.2688], ["H", 0.8333, 0.5, 0.2688], ["H", 0.0, 0.8333, 0.2688], ["H", 1.0, 0.3333, 0.2688], ["O", 0.8919, 0.3254, 0.86], ["N", 0.0158, 0.1794, 0.8963], ["N", 0.5204, 0.205, 0.7171], ["O", 0.461, 0.3214, 0.7635], ["Ti", 0.97, 0.5186, 0.781], ["O", 0.3767, 0.0195, 0.8716], ["Ti", 0.0586, 0.9996, 0.7497], ["Ti", 0.992, 0.4739, 0.7029], ["O", 0.9323, 0.0904, 0.8334], ["O", 0.8908, 0.3776, 0.805], ["O", 0.947, 0.4569, 0.9114], ["O", 0.8302, 0.1569, 0.6675], ["O", 0.9947, 0.8153, 0.9186], ["O", 0.7669, 0.554, 0.909], ["Ti", 0.6161, 0.496, 0.8874], ["O", 0.883, 0.6725, 0.9606], ["Ti", 0.3104, 0.4468, 0.6951], ["Ti", 0.5153, 0.3397, 0.6886], ["N", 0.6411, 0.304, 0.6658], ["O", 0.3495, 0.5418, 0.7472], ["O", 0.66, 0.3789, 0.7982], ["O", 0.6065, 0.1271, 0.9076], ["O", 0.0827, 0.8776, 0.8273], ["Ti", 0.6288, 0.9908, 0.9326], ["Ti", 0.0485, 0.5168, 0.8758], ["O", 0.4811, 0.8217, 0.8561], ["O", 0.4219, 0.6808, 0.799], ["Ti", 0.5364, 0.0072, 0.8726], ["B", 0.9927, 0.7429, 0.8158], ["Ti", 0.4877, 0.8315, 0.6929], ["O", 0.3366, 0.1782, 0.6633], ["N", 0.6318, 0.0985, 0.8364], ["O", 0.1761, 0.8383, 0.6665], ["Ti", 0.6635, 0.187, 0.6916], ["O", 0.632, 0.4855, 0.7153], ["O", 0.5113, 0.5526, 0.9601], ["Ti", 0.837, 0.7047, 0.7619], ["N", 0.2695, 0.0553, 0.7742], ["O", 0.6412, 0.6472, 0.7721], ["Ti", 0.2714, 0.9825, 0.81], ["Ti", 0.0405, 0.8492, 0.8792], ["O", 0.8212, 0.1351, 0.9555], ["N", 0.4916, 0.3025, 0.9007], ["N", 0.9278, 0.9614, 0.7838], ["N", 0.3104, 0.6388, 0.9561], ["O", 0.8286, 0.5278, 0.7572], ["N", 0.6807, 0.348, 0.9563], ["O", 0.817, 0.3289, 0.7147], ["Ti", 0.1432, 0.5071, 0.9385], ["N", 0.6742, 0.4149, 0.8531], ["O", 0.6384, 0.8443, 0.9582], ["O", 0.0248, 0.814, 0.758], ["N", 0.1867, 0.3274, 0.6689], ["Ti", 0.3504, 0.1612, 0.7365], ["N", 0.7233, 0.9866, 0.8864], ["B", 0.1432, 0.1821, 0.8865], ["O", 0.8947, 0.8533, 0.865], ["Ti", 0.5402, 0.8993, 0.8126], ["Ti", 0.2528, 0.6654, 0.8066], ["N", 0.3518, 0.8666, 0.8086], ["O", 0.7939, 0.6595, 0.667], ["O", 0.6858, 0.8493, 0.8289], ["Ti", 0.3249, 0.2643, 0.7954], ["O", 0.8923, 0.1886, 0.769], ["O", 0.1957, 0.5409, 0.839], ["O", 0.9989, 0.0275, 0.6649], ["Ti", 0.5242, 0.7036, 0.761], ["O", 0.491, 0.5001, 0.6701], ["Ti", 0.7307, 0.3029, 0.8312], ["O", 0.5494, 0.7298, 0.7176], ["O", 0.6904, 0.0273, 0.7143], ["N", 0.14, 0.8571, 0.9597], ["N", 0.4379, 0.4313, 0.8187], ["O", 0.3432, 0.1599, 0.8281], ["N", 0.1719, 0.0627, 0.8934], ["O", 0.5257, 0.0361, 0.9589], ["O", 0.4955, 0.842, 0.9133], ["N", 0.3252, 0.2972, 0.7117], ["O", 0.1534, 0.1898, 0.7648], ["Ti", 0.8457, 0.0208, 0.6886], ["O", 0.0516, 0.6851, 0.8716], ["Ti", 0.8594, 0.8815, 0.8231], ["Ti", 0.8401, 0.4926, 0.9387], ["N", 0.3463, 0.1526, 0.955], ["Ti", 0.6438, 0.5162, 0.823], ["Ti", 0.9907, 0.1734, 0.9388], ["O", 0.3771, 0.6827, 0.6686], ["Ti", 0.0014, 0.1538, 0.7923], ["N", 0.2541, 0.2932, 0.8701], ["B", 0.2169, 0.5202, 0.7464], ["Ti", 0.1818, 0.8324, 0.7052], ["Ti", 0.526, 0.2093, 0.9345], ["Ti", 0.715, 0.0788, 0.7545], ["O", 0.1926, 0.5337, 0.8976], ["N", 0.8485, 0.6977, 0.8097], ["N", 0.6082, 0.9068, 0.7731], ["Ti", 0.2862, 0.4226, 0.8399], ["O", 0.1534, 0.4654, 0.7185], ["O", 0.8122, 0.7684, 0.7243], ["O", 0.3505, 0.8401, 0.7139], ["N", 0.1881, 0.0131, 0.715], ["O", 0.0034, 0.5194, 0.9627], ["O", 0.0305, 0.0421, 0.9577], ["Ti", 0.1781, 0.0238, 0.9388], ["B", 0.0049, 0.7764, 0.9474], ["Ti", 0.4893, 0.6788, 0.9393], ["O", 0.9701, 0.0646, 0.7193], ["O", 0.5348, 0.9996, 0.6685], ["Ti", 0.6172, 0.7924, 0.8732], ["O", 0.0023, 0.4802, 0.6646], ["N", 0.1491, 0.5517, 0.7701], ["Ti", 0.6869, 0.6626, 0.696], ["N", 0.1254, 0.338, 0.9553], ["O", 0.6972, 0.8488, 0.6702], ["O", 0.0435, 0.6503, 0.7134], ["O", 0.1751, 0.2946, 0.8122], ["O", 0.5494, 0.6403, 0.9025], ["Ti", 0.1837, 0.1518, 0.6851], ["Ti", 0.6408, 0.3502, 0.7542], ["Ti", 0.3559, 0.1828, 0.8731], ["O", 0.6326, 0.6261, 0.8553], ["O", 0.0557, 0.6654, 0.8086], ["O", 0.6444, 0.1908, 0.7641], ["Ti", 0.8728, 0.1445, 0.8671]]}, "structure_after_r2scan": {"lattice_angstrom": [[9.567, 5.524, 0.0], [-9.567, 5.524, 0.0], [0.0, 0.0, 44.827]], "sites_fractional": [["Ga", 0.9998, 0.4988, 0.6242], ["Ga", 0.1674, 0.8322, 0.6257], ["Ga", 0.9979, 0.0001, 0.6236], ["Ga", 0.1645, 0.3316, 0.6267], ["Ga", 0.3355, 0.6677, 0.6273], ["Ga", 0.3347, 0.1667, 0.6225], ["Ga", 0.4954, 0.4996, 0.6276], ["Ga", 0.6671, 0.8338, 0.6262], ["Ga", 0.5029, 0.0005, 0.6275], ["Ga", 0.6641, 0.3316, 0.6258], ["Ga", 0.8281, 0.665, 0.6273], ["Ga", 0.8328, 0.1683, 0.6248], ["N", 0.1689, 0.6664, 0.6118], ["N", 0.3358, 0.9985, 0.6118], ["N", 0.166, 0.1661, 0.6104], ["N", 0.3312, 0.4999, 0.6123], ["N", 0.5008, 0.834, 0.6121], ["N", 0.5002, 0.3376, 0.6111], ["N", 0.6619, 0.6652, 0.6123], ["N", 0.8309, 0.9997, 0.6108], ["N", 0.6657, 0.1662, 0.6112], ["N", 0.8318, 0.5005, 0.6123], ["N", 0.998, 0.8306, 0.6125], ["N", 0.0001, 0.3315, 0.6109], ["Ga", 0.1679, 0.6668, 0.5682], ["Ga", 0.3344, 0.9993, 0.5681], ["Ga", 0.1664, 0.1672, 0.5675], ["Ga", 0.3333, 0.5001, 0.5687], ["Ga", 0.5002, 0.8336, 0.5686], ["Ga", 0.5007, 0.3351, 0.5679], ["Ga", 0.6656, 0.6662, 0.5686], ["Ga", 0.8324, 0.9998, 0.5677], ["Ga", 0.6662, 0.1662, 0.568], ["Ga", 0.8328, 0.5002, 0.5684], ["Ga", 0.9994, 0.8324, 0.5684], ["Ga", 0.0004, 0.3327, 0.5678], ["N", 0.0, 0.5, 0.5537], ["N", 0.1667, 0.8333, 0.5537], ["N", 0.0, 0.0, 0.5537], ["N", 0.1667, 0.3333, 0.5537], ["N", 0.3333, 0.6667, 0.5537], ["N", 0.3333, 0.1667, 0.5537], ["N", 0.5, 0.5, 0.5537], ["N", 0.6667, 0.8333, 0.5537], ["N", 0.5, 0.0, 0.5537], ["N", 0.6667, 0.3333, 0.5537], ["N", 0.8333, 0.6667, 0.5537], ["N", 0.8333, 0.1667, 0.5537], ["Ga", 0.0, 0.5, 0.51], ["Ga", 0.1667, 0.8333, 0.51], ["Ga", 0.0, 0.0, 0.51], ["Ga", 0.1667, 0.3333, 0.51], ["Ga", 0.3333, 0.6667, 0.51], ["Ga", 0.3333, 0.1667, 0.51], ["Ga", 0.5, 0.5, 0.51], ["Ga", 0.6667, 0.8333, 0.51], ["Ga", 0.5, 0.0, 0.51], ["Ga", 0.6667, 0.3333, 0.51], ["Ga", 0.8333, 0.6667, 0.51], ["Ga", 0.8333, 0.1667, 0.51], ["N", 0.1667, 0.6667, 0.4958], ["N", 0.3333, 1.0, 0.4958], ["N", 0.1667, 0.1667, 0.4958], ["N", 0.3333, 0.5, 0.4958], ["N", 0.5, 0.8333, 0.4958], ["N", 0.5, 0.3333, 0.4958], ["N", 0.6667, 0.6667, 0.4958], ["N", 0.8333, 1.0, 0.4958], ["N", 0.6667, 0.1667, 0.4958], ["N", 0.8333, 0.5, 0.4958], ["N", 0.0, 0.8333, 0.4958], ["N", 1.0, 0.3333, 0.4958], ["Ga", 0.1667, 0.6667, 0.4521], ["Ga", 0.3333, 1.0, 0.4521], ["Ga", 0.1667, 0.1667, 0.4521], ["Ga", 0.3333, 0.5, 0.4521], ["Ga", 0.5, 0.8333, 0.4521], ["Ga", 0.5, 0.3333, 0.4521], ["Ga", 0.6667, 0.6667, 0.4521], ["Ga", 0.8333, 1.0, 0.4521], ["Ga", 0.6667, 0.1667, 0.4521], ["Ga", 0.8333, 0.5, 0.4521], ["Ga", 0.0, 0.8333, 0.4521], ["Ga", 1.0, 0.3333, 0.4521], ["N", 0.0, 0.5, 0.4378], ["N", 0.1667, 0.8333, 0.4378], ["N", 0.0, 0.0, 0.4378], ["N", 0.1667, 0.3333, 0.4378], ["N", 0.3333, 0.6667, 0.4378], ["N", 0.3333, 0.1667, 0.4378], ["N", 0.5, 0.5, 0.4378], ["N", 0.6667, 0.8333, 0.4378], ["N", 0.5, 0.0, 0.4378], ["N", 0.6667, 0.3333, 0.4378], ["N", 0.8333, 0.6667, 0.4378], ["N", 0.8333, 0.1667, 0.4378], ["Ga", 0.0, 0.5, 0.3942], ["Ga", 0.1667, 0.8333, 0.3942], ["Ga", 0.0, 0.0, 0.3942], ["Ga", 0.1667, 0.3333, 0.3942], ["Ga", 0.3333, 0.6667, 0.3942], ["Ga", 0.3333, 0.1667, 0.3942], ["Ga", 0.5, 0.5, 0.3942], ["Ga", 0.6667, 0.8333, 0.3942], ["Ga", 0.5, 0.0, 0.3942], ["Ga", 0.6667, 0.3333, 0.3942], ["Ga", 0.8333, 0.6667, 0.3942], ["Ga", 0.8333, 0.1667, 0.3942], ["N", 0.1667, 0.6667, 0.3799], ["N", 0.3333, 1.0, 0.3799], ["N", 0.1667, 0.1667, 0.3799], ["N", 0.3333, 0.5, 0.3799], ["N", 0.5, 0.8333, 0.3799], ["N", 0.5, 0.3333, 0.3799], ["N", 0.6667, 0.6667, 0.3799], ["N", 0.8333, 1.0, 0.3799], ["N", 0.6667, 0.1667, 0.3799], ["N", 0.8333, 0.5, 0.3799], ["N", 0.0, 0.8333, 0.3799], ["N", 1.0, 0.3333, 0.3799], ["H", 0.3333, 1.0, 0.3571], ["H", 0.1667, 0.1667, 0.3571], ["H", 0.3333, 0.5, 0.3571], ["H", 0.5, 0.8333, 0.3571], ["H", 0.6667, 0.6667, 0.3571], ["H", 0.6667, 0.1667, 0.3571], ["H", 0.8333, 0.5, 0.3571], ["H", 0.0, 0.8333, 0.3571], ["H", 1.0, 0.3333, 0.3571], ["Ga", 0.0015, 0.5019, 0.0028], ["Ga", 0.1691, 0.8353, 0.0007], ["Ga", 0.0045, 0.0035, 0.001], ["Ga", 0.1664, 0.3349, 0.9977], ["Ga", 0.3305, 0.6631, 0.9983], ["Ga", 0.3371, 0.1656, 0.9975], ["Ga", 0.5002, 0.5019, 0.9995], ["Ga", 0.6663, 0.8331, 0.0003], ["Ga", 0.5006, 0.0008, 0.0012], ["Ga", 0.668, 0.3335, 0.9999], ["Ga", 0.8385, 0.6681, 0.0023], ["Ga", 0.8318, 0.1656, 0.9992], ["N", 0.1692, 0.6691, 0.0149], ["N", 0.3353, 0.0011, 0.0148], ["N", 0.172, 0.1706, 0.0132], ["N", 0.3317, 0.4977, 0.0142], ["N", 0.498, 0.8314, 0.014], ["N", 0.5006, 0.3342, 0.0132], ["N", 0.6705, 0.6685, 0.014], ["N", 0.8349, 0.0001, 0.0136], ["N", 0.6692, 0.1678, 0.0146], ["N", 0.8328, 0.4992, 0.0155], ["N", 0.0013, 0.8374, 0.0154], ["N", 0.9981, 0.3311, 0.0142], ["Ga", 0.1681, 0.6677, 0.0581], ["Ga", 0.3336, 0.0006, 0.0579], ["Ga", 0.1685, 0.1684, 0.0572], ["Ga", 0.3325, 0.4994, 0.0574], ["Ga", 0.4988, 0.8326, 0.0576], ["Ga", 0.4995, 0.3332, 0.0572], ["Ga", 0.6668, 0.6668, 0.0578], ["Ga", 0.8335, 0.0, 0.0577], ["Ga", 0.6675, 0.1672, 0.058], ["Ga", 0.8328, 0.4993, 0.0586], ["Ga", 0.0004, 0.8342, 0.0585], ["Ga", 0.9999, 0.3324, 0.0577], ["N", 0.0, 0.5, 0.0722], ["N", 0.1667, 0.8333, 0.0722], ["N", 0.0, 0.0, 0.0722], ["N", 0.1667, 0.3333, 0.0722], ["N", 0.3333, 0.6667, 0.0722], ["N", 0.3333, 0.1667, 0.0722], ["N", 0.5, 0.5, 0.0722], ["N", 0.6667, 0.8333, 0.0722], ["N", 0.5, 0.0, 0.0722], ["N", 0.6667, 0.3333, 0.0722], ["N", 0.8333, 0.6667, 0.0722], ["N", 0.8333, 0.1667, 0.0722], ["Ga", 0.0, 0.5, 0.1159], ["Ga", 0.1667, 0.8333, 0.1159], ["Ga", 0.0, 0.0, 0.1159], ["Ga", 0.1667, 0.3333, 0.1159], ["Ga", 0.3333, 0.6667, 0.1159], ["Ga", 0.3333, 0.1667, 0.1159], ["Ga", 0.5, 0.5, 0.1159], ["Ga", 0.6667, 0.8333, 0.1159], ["Ga", 0.5, 0.0, 0.1159], ["Ga", 0.6667, 0.3333, 0.1159], ["Ga", 0.8333, 0.6667, 0.1159], ["Ga", 0.8333, 0.1667, 0.1159], ["N", 0.1667, 0.6667, 0.1302], ["N", 0.3333, 1.0, 0.1302], ["N", 0.1667, 0.1667, 0.1302], ["N", 0.3333, 0.5, 0.1302], ["N", 0.5, 0.8333, 0.1302], ["N", 0.5, 0.3333, 0.1302], ["N", 0.6667, 0.6667, 0.1302], ["N", 0.8333, 1.0, 0.1302], ["N", 0.6667, 0.1667, 0.1302], ["N", 0.8333, 0.5, 0.1302], ["N", 0.0, 0.8333, 0.1302], ["N", 1.0, 0.3333, 0.1302], ["Ga", 0.1667, 0.6667, 0.1738], ["Ga", 0.3333, 1.0, 0.1738], ["Ga", 0.1667, 0.1667, 0.1738], ["Ga", 0.3333, 0.5, 0.1738], ["Ga", 0.5, 0.8333, 0.1738], ["Ga", 0.5, 0.3333, 0.1738], ["Ga", 0.6667, 0.6667, 0.1738], ["Ga", 0.8333, 1.0, 0.1738], ["Ga", 0.6667, 0.1667, 0.1738], ["Ga", 0.8333, 0.5, 0.1738], ["Ga", 0.0, 0.8333, 0.1738], ["Ga", 1.0, 0.3333, 0.1738], ["N", 0.0, 0.5, 0.1881], ["N", 0.1667, 0.8333, 0.1881], ["N", 0.0, 0.0, 0.1881], ["N", 0.1667, 0.3333, 0.1881], ["N", 0.3333, 0.6667, 0.1881], ["N", 0.3333, 0.1667, 0.1881], ["N", 0.5, 0.5, 0.1881], ["N", 0.6667, 0.8333, 0.1881], ["N", 0.5, 0.0, 0.1881], ["N", 0.6667, 0.3333, 0.1881], ["N", 0.8333, 0.6667, 0.1881], ["N", 0.8333, 0.1667, 0.1881], ["Ga", 0.0, 0.5, 0.2318], ["Ga", 0.1667, 0.8333, 0.2318], ["Ga", 0.0, 0.0, 0.2318], ["Ga", 0.1667, 0.3333, 0.2318], ["Ga", 0.3333, 0.6667, 0.2318], ["Ga", 0.3333, 0.1667, 0.2318], ["Ga", 0.5, 0.5, 0.2318], ["Ga", 0.6667, 0.8333, 0.2318], ["Ga", 0.5, 0.0, 0.2318], ["Ga", 0.6667, 0.3333, 0.2318], ["Ga", 0.8333, 0.6667, 0.2318], ["Ga", 0.8333, 0.1667, 0.2318], ["N", 0.1667, 0.6667, 0.246], ["N", 0.3333, 1.0, 0.246], ["N", 0.1667, 0.1667, 0.246], ["N", 0.3333, 0.5, 0.246], ["N", 0.5, 0.8333, 0.246], ["N", 0.5, 0.3333, 0.246], ["N", 0.6667, 0.6667, 0.246], ["N", 0.8333, 1.0, 0.246], ["N", 0.6667, 0.1667, 0.246], ["N", 0.8333, 0.5, 0.246], ["N", 0.0, 0.8333, 0.246], ["N", 1.0, 0.3333, 0.246], ["H", 0.3333, 1.0, 0.2688], ["H", 0.1667, 0.1667, 0.2688], ["H", 0.3333, 0.5, 0.2688], ["H", 0.5, 0.8333, 0.2688], ["H", 0.6667, 0.6667, 0.2688], ["H", 0.6667, 0.1667, 0.2688], ["H", 0.8333, 0.5, 0.2688], ["H", 0.0, 0.8333, 0.2688], ["H", 1.0, 0.3333, 0.2688], ["O", 0.8895, 0.2965, 0.8582], ["N", 0.0166, 0.1646, 0.8968], ["N", 0.5071, 0.1954, 0.7183], ["O", 0.4599, 0.3266, 0.7614], ["Ti", 0.9653, 0.5089, 0.7807], ["O", 0.3824, 0.0024, 0.8795], ["Ti", 0.0123, 0.9502, 0.7404], ["Ti", 0.9845, 0.4648, 0.7024], ["O", 0.9492, 0.0715, 0.8318], ["O", 0.8754, 0.3669, 0.8041], ["O", 0.9204, 0.4249, 0.9101], ["O", 0.8254, 0.1598, 0.6664], ["O", 0.9948, 0.7995, 0.9187], ["O", 0.7678, 0.5501, 0.9104], ["Ti", 0.6195, 0.479, 0.8879], ["O", 0.8821, 0.6628, 0.9613], ["Ti", 0.3041, 0.4399, 0.6957], ["Ti", 0.5042, 0.3313, 0.69], ["N", 0.6276, 0.2954, 0.6668], ["O", 0.3446, 0.543, 0.7433], ["O", 0.6206, 0.3335, 0.8002], ["O", 0.6193, 0.1216, 0.9092], ["O", 0.0772, 0.8602, 0.829], ["Ti", 0.6294, 0.9877, 0.9347], ["Ti", 0.0259, 0.489, 0.8764], ["O", 0.4924, 0.8045, 0.858], ["O", 0.4184, 0.6606, 0.7977], ["Ti", 0.54, 0.9839, 0.8754], ["B", 0.9941, 0.725, 0.8172], ["Ti", 0.4898, 0.8276, 0.6925], ["O", 0.3293, 0.1711, 0.6636], ["N", 0.6192, 0.0715, 0.8364], ["O", 0.1804, 0.8255, 0.6663], ["Ti", 0.6479, 0.1794, 0.6935], ["O", 0.6302, 0.4824, 0.715], ["O", 0.5128, 0.5453, 0.9599], ["Ti", 0.8314, 0.6919, 0.765], ["N", 0.3229, 0.0596, 0.7776], ["O", 0.6386, 0.6417, 0.7713], ["Ti", 0.2783, 0.9636, 0.8116], ["Ti", 0.0292, 0.83, 0.8788], ["O", 0.8238, 0.1287, 0.957], ["N", 0.4939, 0.2899, 0.9012], ["N", 0.9059, 0.923, 0.7814], ["N", 0.3143, 0.6327, 0.9561], ["O", 0.812, 0.5073, 0.7595], ["N", 0.6778, 0.3382, 0.9571], ["O", 0.8078, 0.3244, 0.714], ["Ti", 0.1482, 0.502, 0.9388], ["N", 0.6877, 0.4013, 0.8541], ["O", 0.6403, 0.8367, 0.9591], ["O", 0.018, 0.79, 0.7584], ["N", 0.1799, 0.3204, 0.6687], ["Ti", 0.3225, 0.1411, 0.7387], ["N", 0.7275, 0.9745, 0.8859], ["B", 0.1399, 0.1619, 0.8863], ["O", 0.8811, 0.838, 0.8666], ["Ti", 0.5379, 0.8842, 0.8143], ["Ti", 0.249, 0.6399, 0.8071], ["N", 0.347, 0.8403, 0.8129], ["O", 0.7906, 0.6585, 0.6674], ["O", 0.6876, 0.8308, 0.8275], ["Ti", 0.3784, 0.2577, 0.7989], ["O", 0.9011, 0.1696, 0.7729], ["O", 0.1926, 0.5063, 0.8376], ["O", 0.9928, 0.0241, 0.6645], ["Ti", 0.5204, 0.6979, 0.7605], ["O", 0.4816, 0.4895, 0.6706], ["Ti", 0.7219, 0.2768, 0.8308], ["O", 0.5602, 0.7283, 0.7165], ["O", 0.6855, 0.0213, 0.7141], ["N", 0.1395, 0.845, 0.9599], ["N", 0.4502, 0.4234, 0.8223], ["O", 0.3604, 0.1349, 0.8327], ["N", 0.1648, 0.0417, 0.8935], ["O", 0.5267, 0.0334, 0.9604], ["O", 0.4943, 0.843, 0.9158], ["N", 0.3114, 0.2879, 0.7122], ["O", 0.1399, 0.1243, 0.7592], ["Ti", 0.8318, 0.0187, 0.6855], ["O", 0.0333, 0.6599, 0.872], ["Ti", 0.8611, 0.8643, 0.8218], ["Ti", 0.8364, 0.4802, 0.9388], ["N", 0.3432, 0.1407, 0.9548], ["Ti", 0.6522, 0.5009, 0.8247], ["Ti", 0.9911, 0.1653, 0.9391], ["O", 0.3771, 0.6802, 0.6683], ["Ti", 0.0147, 0.1194, 0.7894], ["N", 0.2498, 0.269, 0.8694], ["B", 0.2083, 0.5094, 0.7455], ["Ti", 0.1858, 0.8204, 0.7051], ["Ti", 0.5272, 0.1985, 0.9349], ["Ti", 0.7238, 0.0656, 0.7551], ["O", 0.1773, 0.5213, 0.8979], ["N", 0.8483, 0.676, 0.8106], ["N", 0.6023, 0.8967, 0.7734], ["Ti", 0.2766, 0.3872, 0.8374], ["O", 0.1369, 0.4462, 0.7187], ["O", 0.827, 0.7694, 0.7249], ["O", 0.354, 0.831, 0.7152], ["N", 0.1764, 0.9924, 0.7147], ["O", 0.005, 0.5124, 0.9615], ["O", 0.0313, 0.0341, 0.9578], ["Ti", 0.1755, 0.0097, 0.9386], ["B", 0.0042, 0.7638, 0.9477], ["Ti", 0.496, 0.6748, 0.9392], ["O", 0.9455, 0.0507, 0.718], ["O", 0.529, 0.9943, 0.6688], ["Ti", 0.639, 0.7805, 0.8719], ["O", 0.0039, 0.4801, 0.6642], ["N", 0.1424, 0.5322, 0.7705], ["Ti", 0.6877, 0.6568, 0.6982], ["N", 0.1271, 0.33, 0.9553], ["O", 0.6893, 0.8507, 0.6684], ["O", 0.0454, 0.6409, 0.7147], ["O", 0.2034, 0.2535, 0.8073], ["O", 0.5588, 0.6413, 0.9027], ["Ti", 0.1778, 0.1511, 0.6839], ["Ti", 0.6317, 0.3299, 0.7545], ["Ti", 0.3551, 0.1571, 0.8752], ["O", 0.6433, 0.6087, 0.8563], ["O", 0.0593, 0.6508, 0.8097], ["O", 0.6593, 0.1834, 0.7627], ["Ti", 0.8815, 0.1229, 0.8659]]}, "definitions": "The barrier for holes is the channel's valence edge less the insulator's, and that for electrons is the insulator's conduction edge less the channel's. By our own rule, the glass's valence edge passes over one filled level for every 20 anions, which in oxides usually puts it 0.2 to 0.7 eV under the highest, and with nitrogen can put it further. Its conduction edge passes over up to as many empty levels that are spread over fewer than ten atoms.", "run_times": ["r²SCAN and HSE06 on the channel's crystal (4 atoms): 11 s on 16 vCPUs (Intel Xeon).", "melt, quench and vibrations of the glass with PET-MAD, 6 runs (108 atoms): 790 to 1,838 s each on 4 vCPUs (AMD EPYC, Intel Xeon).", "r²SCAN relaxation of the glass in the DFT code, 6 runs (108 atoms): 291 to 974 s each on 16 vCPUs (AMD EPYC, Intel Xeon).", "levels of the glass in the DFT code, once with HSE06 and twice with dielectric-dependent PBE0, 6 runs (108 atoms): 263 to 928 s each on 16 vCPUs (AMD EPYC, Intel Xeon).", "melt and quench of the insulator on the channel with PET-MAD, 10 runs (292 atoms): 612 to 6,033 s each on 16 vCPUs (AMD EPYC, Intel Xeon).", "r²SCAN relaxation of the stack in the DFT code, 10 runs (382 atoms): 418 to 1,935 s each on 16 vCPUs (AMD EPYC, Intel Xeon)."]}